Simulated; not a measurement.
{"step": "Si–H + H₂O → Si–OH + H₂", "site": "a dangling bond on Si, backed by three O", "place": "4.6 Å into the amorphous SiO₂ from interface 1, the Si face, (0001), of 4H-SiC under SiO₂", "stack": "SiO₂ on the polar faces of 4H-SiC", "series": ["a molecule that takes the H off one passivated site (at H189, a dangling bond on Si, backed by three O) in a stack of SiO₂ on the polar faces of 4H-SiC, by the molecule", "water at one passivated site (at H189, a dangling bond on Si, backed by three O) in a stack of SiO₂ on the polar faces of 4H-SiC, by the passivant", "the step X–H + H₂O → X–OH + H₂ (X is the site's own atom), at the dangling bonds in a stack of SiO₂ on the polar faces of 4H-SiC"], "model": "The clean cell has 282 atoms and is 11.1 × 11.1 Å in the plane. It repeats 15 Å of 4H-SiC and 11 Å of amorphous SiO₂, with no vacuum. In the plane the 4H-SiC has r²SCAN's lattice constant (a = 3.078 Å). The film is one small, fully bonded network of about 2.2 g/cm³, which stands in for the glass. Interface 1 has 11 Si–O bonds to the film, with one C adatom on three Si. Interface 2 has eight C–Si and three C–O bonds to the film. The cell is one of 48 networks that were annealed by switching bonds under a model of springs, with eight H atoms on chosen sorts of site. The learned potential PET-MAD relaxed the lowest, and r²SCAN chose among eight for a low energy, a clean gap, a small field in the channel and a usual density. The cell was aged until 47 anneals and pushes with PET-MAD proposed nothing that r²SCAN put 0.01 eV lower. r²SCAN then relaxed its atoms and its period. A real interface has many local structures, and this is only one.", "method": "Plane-wave PAW DFT in our DFT code, with waves that fade out about a cutoff of 510 eV and end at 561, the one k-point (¼, ¼, ¼) and 0.01 eV of Gaussian smearing. A model of springs sketched routes for this step, with its possible partners and the sides from which they meet. A learned potential followed those, and proposed 2 routes. The meta-GGA r²SCAN took a single point at each one's top, and relaxed the ends of the lowest 1, with all atoms free in a fixed lattice. It ran a climbing-image nudged elastic band of five inner images on 1 of them. The screened hybrid HSE06 then relaxed that route's ends and band again. The values in the double range-separated hybrid HISS are single points on HSE06's structures. The values in r²SCAN+rVV10 and the GGA RPBE are single points on r²SCAN's structures. The periodic images of each stage's fitted dipole are removed by this study's own model of layered dielectrics. Every functional's start, top and end were solved with a search for lower electronic states. This is one step at one site of one model, and another mechanism can be lower. The energies have no vibrations, tunnelling or temperature.", "known_errors": "Against 10 measured activation energies of H₂'s reaction with dangling bonds and of the H's loss, with zero-point terms, HSE06 was 0.35 eV off on average (16% of their size). That missed our marks, but beat predicting no change between like cases. The others' mean misses were: HISS 0.36 eV (17%), r²SCAN 0.39 eV (18%). At the Si and Ge of a channel, its barriers counted from H₂ in the gas were on average 0.33 eV too low (21%), and its energies to free an H atom 0.48 eV too high (18%). Some of the measured barriers count from H₂ dissolved in the oxide, which could move that first error by 0.1 eV (6%) either way. Those are all in Si, SiGe, SiC or SiO₂, and no other material's, passivant's or step's energy was checked. In 162 cases drawn at random, a wider search from another seed found a top over 0.1 eV lower in r²SCAN for 11, by up to 1.05 eV (65% of its barrier). In 124 cases, VASP's r²SCAN barrier on the same structures differed by 0.01 eV on average (0.9%).", "conventions": "The reaction energy is the end's less the start's. Each is this route's own local minimum, with the reactants or the products side by side, and their lowest form can lie well under it. Atoms keep their numbers in the clean stack, but for added ones and the site's own H, which follow those, and z runs across the layers. Each near atom is given in one periodic image, so a bond may cross the cell's edge. An IAO charge is an atom's charge in our DFT code's intrinsic atomic orbitals.", "bonds_in_HSE06": {"broken": ["Si188–H283", "O284–H286"], "formed": ["Si188–O284", "H283–H286"]}, "barrier_eV": {"HSE06": 1.86, "HISS": 2.03, "r²SCAN": 1.81, "r²SCAN+rVV10": 1.83, "RPBE": 1.68}, "reverse_barrier_eV": {"HSE06": 2.55, "HISS": 2.76, "r²SCAN": 2.57, "r²SCAN+rVV10": 2.57, "RPBE": 2.33}, "reaction_energy_eV": {"HSE06": -0.69, "HISS": -0.73, "r²SCAN": -0.75, "r²SCAN+rVV10": -0.74, "RPBE": -0.65}, "eV over the neutral passivated site alone and H₂O in the gas": {"start": {"HSE06": -0.08, "HISS": -0.14, "r²SCAN": -0.28, "r²SCAN+rVV10": -0.5, "RPBE": 0.26}, "top": {"HSE06": 1.78, "HISS": 1.89, "r²SCAN": 1.53, "r²SCAN+rVV10": 1.33, "RPBE": 1.93}, "end": {"HSE06": -0.77, "HISS": -0.87, "r²SCAN": -1.04, "r²SCAN+rVV10": -1.24, "RPBE": -0.4}}, "agreement_of_the_functionals": {"spread_of_the_barrier": "0.35 eV, or 19% of HSE06's barrier", "all_give_the_reaction_energy_one_sign": true}, "paths": {"HSE06": {"distance_along_it_angstrom": [0.0, 2.39, 4.79, 6.98, 10.07, 12.41, 14.21], "uncorrected_energy_eV": [0.0, 0.21, 0.28, 1.86, -0.35, -0.53, -0.69], "lengths_angstrom": {"Si188–H283": [1.46, 1.45, 1.45, 1.7, 4.13, 4.47, 4.54], "Si188–O284": [3.72, 2.59, 2.61, 1.81, 1.61, 1.61, 1.6], "H283–H286": [3.97, 2.84, 2.23, 0.99, 0.74, 0.74, 0.74], "O284–H286": [0.96, 0.96, 0.96, 1.23, 2.08, 2.69, 2.66]}}, "r²SCAN": {"distance_along_it_angstrom": [0.0, 3.13, 6.0, 9.43, 11.46, 12.72, 14.41], "uncorrected_energy_eV": [0.0, 0.25, 1.81, -0.5, -0.6, -0.65, -0.75], "lengths_angstrom": {"Si188–H283": [1.46, 1.46, 1.7, 4.3, 4.47, 4.37, 4.55], "Si188–O284": [3.74, 2.53, 1.82, 1.61, 1.61, 1.61, 1.61], "H283–H286": [3.98, 2.43, 0.98, 0.74, 0.74, 0.74, 0.74], "O284–H286": [0.96, 0.96, 1.25, 2.15, 2.73, 3.15, 2.82]}}}, "hydrogen's_vibrations_in_r²SCAN": {"moving_atoms_with_all_others_held": ["H283", "H286"], "harmonic_modes_per_cm": {"start": [352, 816, 854, 1139, 2305, 3689], "top": ["1149i", 492, 1022, 1213, 1828, 2098], "end": [44, 198, 269, 394, 415, 4427]}, "zero_point_energy_to_add_eV": {"barrier": {"H": -0.155, "D": -0.11}, "reverse_barrier": {"H": 0.056, "D": 0.04}, "reaction_energy": {"H": -0.211, "D": -0.149}}}, "rates": {"about": "Estimates as (kT/h) exp(−barrier/kT), with any zero-point term above, and with no entropy or tunnelling. They are for atoms that already lie as at that end, so the supply of a reactant isn't in them. A barrier under 0.15 eV has none, nor has a path with no top between its ends, or an end that is held or that lies over a dip. The isotope ratio is from the harmonic partition functions of the modes above. An error of 0.1 eV is a factor of 18 at 125 °C, and of 6 at 400 °C.", "forward at 125 °C": {"log10_per_second": {"HSE06": -8.7, "HISS": -10.8, "r²SCAN": -8.0, "r²SCAN+rVV10": -8.3, "RPBE": -6.4}, "spread_in_decades": 4.4, "rate_over_that_with_D_for_every_moving_H": 4.3}, "forward at 400 °C": {"log10_per_second": {"HSE06": 0.4, "HISS": -0.9, "r²SCAN": 0.8, "r²SCAN+rVV10": 0.6, "RPBE": 1.7}, "spread_in_decades": 2.6, "rate_over_that_with_D_for_every_moving_H": 2.6}, "reverse at 125 °C": {"log10_per_second": {"HSE06": -20.1, "HISS": -22.7, "r²SCAN": -20.3, "r²SCAN+rVV10": -20.3, "RPBE": -17.3}, "spread_in_decades": 5.4, "rate_over_that_with_D_for_every_moving_H": 1.5}, "reverse at 400 °C": {"log10_per_second": {"HSE06": -6.4, "HISS": -7.9, "r²SCAN": -6.5, "r²SCAN+rVV10": -6.5, "RPBE": -4.7}, "spread_in_decades": 3.2, "rate_over_that_with_D_for_every_moving_H": 1.8}}, "electrons_in_HSE06": {"gap of 4H-SiC, eV": 3.13, "start": {"iao_charges": {"H283": -0.15, "O284": -0.8, "H285": 0.39, "H286": 0.39, "Si188": 1.54}}, "top": {"iao_charges": {"H283": -0.19, "O284": -0.78, "H285": 0.42, "H286": 0.29, "Si188": 1.71}, "localised orbitals over the valence edge of 4H-SiC": [{"eV": -1.72, "spin": "both", "filling": 1.0, "largest_shares": {"O284": 0.13, "H283": 0.12, "O224": 0.06, "H286": 0.04}}]}, "end": {"iao_charges": {"H283": -0.02, "O284": -0.85, "H285": 0.4, "H286": 0.02, "Si188": 1.82}}}, "ends_in_HSE06": {"start": [{"atom": "H283", "bonds_angstrom": {"Si188": 1.46}}, {"atom": "O284", "bonds_angstrom": {"H286": 0.959, "H285": 0.96}, "bond_angles_degrees": [106.0]}, {"atom": "H285", "bonds_angstrom": {"O284": 0.96}}, {"atom": "H286", "bonds_angstrom": {"O284": 0.959}}, {"atom": "Si188", "bonds_angstrom": {"H283": 1.46, "O274": 1.607, "O276": 1.627, "O224": 1.655}, "bond_angles_degrees": [105.1, 107.6, 107.9, 109.4, 112.8, 113.6]}], "end": [{"atom": "H283", "bonds_angstrom": {"H286": 0.742}}, {"atom": "O284", "bonds_angstrom": {"H285": 0.964, "Si188": 1.604}, "bond_angles_degrees": [118.6]}, {"atom": "H285", "bonds_angstrom": {"O284": 0.964}}, {"atom": "H286", "bonds_angstrom": {"H283": 0.742}}, {"atom": "Si188", "bonds_angstrom": {"O284": 1.604, "O274": 1.608, "O276": 1.614, "O224": 1.653}, "bond_angles_degrees": [105.7, 106.9, 107.8, 110.1, 112.8, 113.2]}]}, "near_atoms_in_HSE06_angstrom": {"start": {"H286": [1.27, -2.33, 2.93], "H283": [0.32, -0.26, -0.32], "O284": [2.15, -2.51, 2.58], "Si188": [1.36, -1.16, -0.8], "H285": [2.37, -1.76, 2.02], "O259": [-2.06, -1.54, 0.86], "O274": [0.98, -2.71, -0.64], "O224": [1.77, -0.91, -2.38], "O276": [2.7, -0.96, 0.1], "O235": [0.03, 1.99, -2.23], "O245": [2.28, 1.88, -0.98], "O248": [-0.62, -1.61, -2.62], "O254": [0.35, 3.36, -0.04], "Si193": [-2.62, -2.48, -0.38], "Si212": [-2.85, -0.96, 2.15], "Si205": [0.68, -1.27, -3.52], "O231": [-3.43, 0.5, 1.74], "Si199": [0.05, -3.98, -0.89], "O249": [0.55, -0.19, 4.3], "Si203": [4.19, -1.12, -0.54], "Si197": [-0.45, 4.57, 0.65], "O228": [-0.56, 2.02, 4.27], "Si195": [-0.83, -1.02, 4.61], "O239": [-1.99, 4.47, 0.13], "O255": [-0.34, -2.49, 4.23], "O252": [0.01, 4.49, 2.2], "O244": [4.2, -2.42, -1.52], "Si208": [-4.28, 1.45, 2.74], "O270": [5.26, -1.35, 0.63], "O263": [0.7, -4.66, 3.84], "H184": [1.76, -1.69, 5.66], "Si213": [-0.42, -3.99, 4.75], "O242": [4.4, -1.71, 4.11], "O240": [2.86, -5.35, 2.18]}, "top, those over 0.1 Å from the start": {"H286": [0.0, 0.0, 0.0], "H283": [-0.07, -0.18, -0.97], "O284": [0.6, -0.47, 0.96], "Si188": [1.3, -1.11, -0.58], "H285": [1.2, -0.03, 1.57], "O274": [0.85, -2.66, -0.5], "O224": [1.68, -0.93, -2.23], "O248": [-0.67, -1.74, -2.7], "O244": [4.28, -2.42, -1.58]}, "end, those over 0.1 Å from the start": {"H286": [-0.69, 1.69, 1.46], "H283": [-1.43, 1.69, 1.41], "O284": [0.23, -0.18, -0.19], "H285": [-0.52, -0.57, 0.27], "O254": [0.43, 3.43, -0.06]}}, "run_times": ["r²SCAN relaxation in our DFT code (282 atoms): 48 s on 16 vCPUs (AMD EPYC).", "r²SCAN single point with a search for lower states in our DFT code, 4 runs (282 to 285 atoms): 100 to 319 s each on 16 vCPUs (AMD EPYC, Intel Xeon).", "sketches of the reaction's routes from a model of springs: 4 s on 2 vCPUs (AMD EPYC).", "searches for saddles and their ends with a learned potential, and not DFT (285 atoms): 114 s on one shared H100.", "r²SCAN single point in our DFT code, 2 runs (285 atoms): 49 to 58 s each on 16 vCPUs (Intel Xeon 6975P-C).", "r²SCAN relaxation of a reaction's end in our DFT code, 2 runs (285 atoms): 139 to 210 s each on 16 vCPUs (Intel Xeon).", "r²SCAN elastic band in our DFT code (285 atoms): 1,675 s on 16 vCPUs (Intel Xeon).", "HSE06 relaxation in our DFT code (282 atoms): 221 s on 16 vCPUs (AMD EPYC).", "HSE06 single point with a search for lower states in our DFT code (282 atoms): 29 s on one H200.", "HSE06 relaxation of a reaction's end in our DFT code, 2 runs (285 atoms): 336 to 385 s each on 16 vCPUs (Intel Xeon).", "HSE06 elastic band in our DFT code (285 atoms): 5,101 s on 32 vCPUs (AMD EPYC 9755).", "HSE06 single point with a search for lower states in our DFT code, 3 runs (285 atoms): 30 to 31 s each on one H100.", "HISS single point with a search for lower states in our DFT code, 3 runs (285 atoms): 45 to 50 s each on one H100.", "HISS single point with a search for lower states in our DFT code (282 atoms): 53 s on one H200.", "RPBE single point with a search for lower states in our DFT code, 4 runs (282 to 285 atoms): 92 to 221 s each on 16 vCPUs (AMD EPYC, Intel Xeon).", "r²SCAN+rVV10 single point with a search for lower states in our DFT code, 4 runs (282 to 285 atoms): 80 to 313 s each on 16 vCPUs (AMD EPYC, Intel Xeon).", "r²SCAN displacements of hydrogen in our DFT code, 3 runs (285 atoms): 263 to 763 s each on 16 vCPUs (AMD EPYC, Intel Xeon)."]}